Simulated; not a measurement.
{"formula": "Co2MnO6", "space_group": "Cmce", "property": "electric field gradients and quadrupole couplings", "method": {"name": "r²SCAN+U+rVV10 (U = 2.3 eV on Co and 1.7 eV on Mn)", "program": "dft", "known_error": "In our tests on 74 crystals, none a known magnet or with a U, 83 quadrupole couplings lay typically 10% from the measured ones, but small ones can be far off, and in four salts with nearly degenerate d orbitals Fe's Mössbauer splittings were mostly 1.6 to 3 times too large."}, "notes": ["The gradients are for atoms at rest. Vzz is the tensor's principal value of largest size. A coupling is the size of eQVzz/h, for the isotope's tabulated quadrupole moment Q (Stone, IAEA, INDC(NDS)-0833, 2021). A site's number counts its element's sites in the structure's order.", "The gradients are those of the magnetic state, whose order, uneven filling of the orbitals or slight distortion can give a site a gradient or an asymmetry that the structure's symmetry forbids. Where it makes a site's atoms differ, the largest is given. An NQR line leaves out the hyperfine field of that order, which would split it.", "The remaining notes are on the crystal's structure and ground state.", "In our tests on oxides, the gap in r²SCAN with a U missed measured ones by 0.5 eV on average, and was about as often too wide as too narrow.", "r²SCAN+U+rVV10 can choose the wrong magnetic order, or give one to a crystal that really has none."], "caution": "The crystal's structure or ground state is in some doubt; see the notes after the results.", "values": {"sites": {"Co": {"Vzz_1e21_V_per_m2": 12.9, "asymmetry": 0.06, "Vzz_axis": "along c", "isotope": "59Co", "quadrupole_coupling_size_MHz": 131, "highest_NQR_line_MHz": 28.1}, "Mn": {"Vzz_1e21_V_per_m2": 2.45, "asymmetry": 0.07, "isotope": "55Mn", "quadrupole_coupling_size_MHz": 19.5, "highest_NQR_line_MHz": 5.85}, "O1": {"Vzz_1e21_V_per_m2": -3.84, "asymmetry": 0.72, "isotope": "17O", "quadrupole_coupling_size_MHz": 2.38, "highest_NQR_line_MHz": 0.66}, "O2": {"Vzz_1e21_V_per_m2": -3.94, "asymmetry": 0.66, "isotope": "17O", "quadrupole_coupling_size_MHz": 2.44, "highest_NQR_line_MHz": 0.682}}}, "structure": {"cell": {"a": 8.486, "b": 4.877, "c": 8.888}, "sites": [["Co", "8d", 0.3334, 0, 0], ["Mn", "4a", 0, 0, 0], ["O", "8f", 0, 0.1626, 0.3943], ["O", "16g", 0.1683, 0.1682, 0.1053]], "relaxed_in": "r²SCAN+U+rVV10 (U = 2.3 eV on Co and 1.7 eV on Mn)", "starting_structure": "a calculated one from the Materials Project"}, "ground_state": {"method": "r²SCAN+U+rVV10", "program": "dft", "energy_above_hull_meV_per_atom": 168, "magnetic_order": "ferrimagnetic", "kind_of_order_is_decided_in_this_method": false}, "notes_on_the_results": {"notes": ["Among the atoms of Co, Vzz lies along 2 different directions.", "By Löwdin's projections, Co's d orbitals hold 7.07 electrons, and dxy + dx²−y² − (dxz + dyz)/2 − dz² is +0.35, with z along the axis of Vzz. These counts move charge from anions to cations, so they compare only between sites with like neighbours, and to about 0.03 electron. A positive imbalance makes Vzz more positive, but uneven p orbitals, which aren't counted, often outweigh it.", "The remaining notes are on the crystal's structure and ground state.", "The magnetic order is undecided, since the lowest states are too close to rank with confidence.", "The gap depends on the order: in r²SCAN+U+rVV10 and on the same k-points, another state, with opposed spins and no net moment, has a gap that is 0.06 eV wider.", "The electrons with a U may settle in several states, and this is the lowest that a search found in this cell."]}, "run_times": {"this_property": ["r²SCAN+U+rVV10 single point with electric field gradients (18 atoms, 240 k-points, spin-polarised): 2.0 min on 16 vCPUs (Intel Xeon).", "r²SCAN+U+rVV10 single point (18 atoms, 240 k-points, spin-polarised): 65 s on 16 vCPUs (Intel Xeon).", "Together these used 49 vCPU-minutes."]}}